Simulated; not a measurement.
{"formula": "Pt2ZnGa4", "space_group": "R-3m", "property": "relaxed structure and formation energy", "method": {"name": "r²SCAN", "program": "our DFT code", "known_error": "On alloys and other crystals with few anions or none in our tests, it missed measured formation enthalpies by 0.05 eV per atom and volumes by 1.5% on average. Its competing phases and elements may have used any of our builds. Put on one zero, their energies agreed within 0.13 meV per atom in nine of ten, but about one magnetic run in fifty ended in another state."}, "notes": ["The values with spin–orbit coupling rest on a further run, with no atom moved. All the others leave it out. In our tests on six compounds, our DFT code and VASP differed by 0.01 eV per atom on average in the coupling's effect on the formation energy.", "The hull is built from a list of measured and predicted phases of these elements, in the same method. Most of those were relaxed by a learned potential and then loosely by DFT, which in a few left the potential's cell as it was.", "In our tests the cohesive energies of 22 transition metals missed by 0.4 eV per atom on average, and a compound carries its elements' errors in proportion.", "The states at the Fermi level are averaged over about 0.1 eV.", "A label such as Ga1 counts that element's sites, in the structure's order.", "The formation energy is relative to fcc Pt, hcp Zn and α-Ga.", "Our list of phases has no other structure of this formula, so none was compared."], "structure": {"cell": {"a": 4.057, "c": 26.173}, "sites": [["Pt", "6c", 0, 0, 0.0967], ["Zn", "3a", 0, 0, 0], ["Ga", "6c", 0, 0, 0.1957], ["Ga", "6c", 0, 0, 0.3925]], "relaxed_in": "r²SCAN", "before_relaxation": {"source": "a calculated one from the Alexandria database", "space_group": "R-3m", "cell": {"a": 4.08, "c": 26.572}, "sites": [["Pt", "6c", 0, 0, 0.0971], ["Zn", "3a", 0, 0, 0], ["Ga", "6c", 0, 0, 0.1962], ["Ga", "6c", 0, 0, 0.3903]]}}, "values": {"formation_energy_eV_per_atom": -0.482, "energy_above_hull_meV_per_atom": 62, "cohesive_energy_eV_per_atom": 3.94, "band_gap_eV": 0.0, "states_at_fermi_level_per_eV_per_atom": 0.42, "unenhanced_sommerfeld_coefficient_mJ_per_K2_per_mol_of_atoms": 1.0, "density_g_per_cm3": 9.81, "volume_Å3_per_atom": 17.76, "magnetic_order": "none", "formation_energy_with_spin_orbit_eV_per_atom": -0.47, "band_gap_with_spin_orbit_eV": 0.0, "states_at_fermi_level_with_spin_orbit_per_eV_per_atom": 0.42, "dimensions_of_bonding": 3, "is_polar": false, "nearest_neighbours_Å": {"Pt–Zn": 2.53, "Pt–Ga": 2.54}, "neighbours": {"Pt": "1 Zn at 2.53 Å and 7 Ga (3 at 2.54, 3 at 2.58 and 1 at 2.59 Å)", "Zn": "2 Pt at 2.53 Å (180° apart) and 6 Ga at 2.81 Å", "Ga1": "4 Pt (3 at 2.58 and 1 at 2.59 Å) and 6 Ga (3 at 2.79 and 3 at 3.12 Å)", "Ga2": "3 Pt at 2.54 Å, 3 Zn at 2.81 Å and 3 Ga at 3.12 Å"}, "lowest_mixture_of_other_formulas": [{"formula": "PtGa2", "space_group": "Fm-3m", "share_of_atoms": 0.727, "formation_energy_eV_per_atom": -0.63, "structure_is_from": "the Materials Project"}, {"formula": "Pt2Zn11", "space_group": "I-43m", "share_of_atoms": 0.169, "formation_energy_eV_per_atom": -0.306, "structure_is_by_analogy": true}, {"formula": "PtGa5", "space_group": "P2_1/m", "share_of_atoms": 0.104, "formation_energy_eV_per_atom": -0.323, "structure_is_from": "the Materials Project"}], "energy_above_that_mixture_meV_per_atom": 62}, "notes_on_the_results": {"notes": ["DFT reaches this structure both by itself and after a learned potential has taken the relaxation's first steps. No distortion of lower symmetry was looked for, except any that an order of spins or orbitals brings, so the crystal may be unstable against one.", "No lower state came from starting with parallel or opposed spins."]}, "run_times": {"relaxation_and_ground_state": ["The learned potential PET-MAD, first guess at the structure, which DFT may not use (7 atoms): 12 s on 4 vCPUs (Intel Xeon).", "Our DFT code, r²SCAN single point, 11 runs: from 3 s (7 atoms, 392 k-points, light settings) to 17 s (14 atoms, 169 k-points, spin-polarised, light settings) on 4 vCPUs (AMD EPYC), summing to 2.2 min.", "Our DFT code, r²SCAN single point, 2 runs (14 atoms, 196 k-points, spin-polarised, light settings): 10 to 11 s each on 16 vCPUs (AMD EPYC).", "Our DFT code, r²SCAN relaxation, 3 runs (7 atoms): from 12 s (121 k-points, 5 steps) to 25 s (392 k-points, 7 steps) on 4 vCPUs (AMD EPYC), summing to 58 s.", "Our DFT code, r²SCAN single point with band energies (7 atoms, 432 k-points, bands at 208 k-points): 14 s on 4 vCPUs (AMD EPYC).", "Our DFT code, r²SCAN single point with density of states (7 atoms, 196 k-points, 1,568-point k-mesh for the density of states): 12 s on 4 vCPUs (AMD EPYC).", "Our DFT code, r²SCAN+SOC single point with density of states (7 atoms, 196 k-points, 1,568-point k-mesh for the density of states): 18 s on 16 vCPUs (AMD EPYC).", "Together these used 26 vCPU-minutes."]}}